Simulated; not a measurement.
{"title": "Diffusion of Ni through IrAl, by Al vacancies", "series": ["Guests in IrAl, on the Al site", "Ni in intermetallic compounds, on a host atom's site"], "method": "Plane-wave PAW DFT in our DFT code, in a neutral periodic cell of the ideal crystal, of fixed size, at 0 K, with no zero-point energy or spin–orbit coupling. The learned potential PET-OMat-S 1.0 proposed starting structures, and gives none of the values. r²SCAN relaxed them with quicker settings: a 2×2×2 k-mesh, a smearing of 0.2 eV, coarser grids, larger cores for a host's late metals, and plane waves that fade out around 390 eV. r²SCAN's energies are single points at those structures, on a 5×5×5 mesh (interpolated from a coarser one) with that cutoff at 570 eV and a search for lower electronic and magnetic states, and are extrapolated from a smearing of 0.1 eV to none. PBEsol, RPBE and optB86b-vdW gave single points on the coarse mesh, with spin only where r²SCAN has moments and with those structures stretched to each one's own lattice, and take r²SCAN's correction for the mesh.", "search": "The potential found 12 forms and tried 98 paths between them. r²SCAN then made 13 relaxations, screened the saddles that could matter by single points, and made 2 climbing-image elastic bands, from bent starts. No saddle's vibrations were calculated. The search allows one vacancy, within 5.4 Å of the guest, and at most one host atom on a wrong site, so it leaves out clusters of vacancies. This is diffusion through the perfect lattice, while in a real film grain boundaries are often much faster.", "definitions": "The migration barrier is the highest saddle of the lowest path found on which the guest can travel without end, over the defect's lowest form. The pair has to travel as a whole, so the vacancy must also get round the guest, or leave it and come back. A binding energy is positive where the two attract. The activation energies are the highest saddle over the lone guest on its site, with and without the cost of making the vacancy, and hold at low temperature while few guests are paired. But where a vacancy costs less than the binding energy, most guests on these sites are paired in equilibrium, so the one with equilibrium vacancies counts from the pair, and equals the migration barrier. Clusters aren't allowed for. A guest that prefers another sort of site has to pay that difference too. A removed host atom joins its own pure element (face-centred cubic Ir; face-centred cubic Al), so energies for different sites aren't for one equilibrium. A relaxation volume is by how much the defect would swell a free crystal, and directions are on the conventional cell's three axes.", "known_errors": "Against measurements, the main method's activation energies with equilibrium vacancies, taken at a pure element's chemical potential or midway between the two and not at these records' narrower limits, were 51% off on average (2.25 eV, and at worst 101% too high, for Mo in MoSi₂) for 10 cases in TiC, ZrC, NbC, NiAl, MoSi₂, TiSi₂, CoSi₂ and TiN, and 9 were too high. That misses our mark for the values. The other functionals erred alike. The cell's size and the search's limits explain a part. The rest, which wasn't tested, is probably that real samples are off stoichiometry, and diffuse by clusters of defects or along boundaries. So diffusion in a real film may be many decades faster. The barrier wasn't checked apart from the other terms. In tests, a final mesh 1.6 times as dense moved 9 barriers by 0.01 eV on average (0.4% of their size, and 0.03 eV at most), and 21 vacancies' formation energies by 0.03 eV on average (1.4% of their size, and 0.13 eV at most). Cells of twice the size moved 14 barriers by 0.09 eV on average (3.0% of their size, and 0.39 eV at most), and 12 vacancies' formation energies by 0.07 eV on average (2.3% of their size, and 0.29 eV at most). VASP in our DFT code's place moved 7 barriers by 0.01 eV on average (0.3% of their size, and 0.02 eV at most), and 4 vacancies' formation energies by 0.01 eV on average (0.3% of their size, and 0.02 eV at most). The search can miss a lower path or form. Of 53 routes that a test searched again, twice as hard and with other potentials, 4 ended with a saddle or a resting form over 0.1 eV lower, and 2 with one that much higher, by up to 23% of the barrier. Binding energies are less sure in proportion. The denser mesh moved 7 of them by 0.03 eV on average (9% of their size, and 0.06 eV at most), and the larger cells moved 10 by 0.04 eV (10%, and 0.14 eV at most).", "doubts": ["Some of these results are doubtful; see the notes after them."], "host": {"name": "IrAl", "structure": "CsCl type", "space_group": "Pm-3m (221)", "r²SCAN lattice constants, Å": [2.994, 2.994, 2.994], "r²SCAN bulk modulus, GPa": 250, "supercell": "108 sites, at least 12.7 Å from their images", "formation energy, eV per atom": {"r²SCAN": -1.04, "PBEsol": -0.93, "RPBE": -0.92, "optB86b-vdW": -0.93}, "r²SCAN mean Bader charges, e": {"Ir": -2.33, "Al": 2.33}}, "values": {"migration barrier, eV": {"r²SCAN": 2.68, "PBEsol": 2.85, "RPBE": 2.56, "optB86b-vdW": 2.67}, "vacancy's formation energy, eV": {"against pure Al": {"r²SCAN": 1.37, "PBEsol": 1.52, "RPBE": 1.24, "optB86b-vdW": 1.32}}, "binding energy of the lowest pair, eV": {"r²SCAN": -0.22, "PBEsol": -0.27, "RPBE": -0.27, "optB86b-vdW": -0.29}, "activation energy at a fixed concentration of vacancies, eV": {"r²SCAN": 2.9, "PBEsol": 3.12, "RPBE": 2.84, "optB86b-vdW": 2.96}, "r²SCAN binding energy of a pair 5.19 Å apart, eV": -0.24, "the path's highest hop that moves the guest": {"in which": "the guest moves 2.93 Å", "its top over the lowest pair, eV": {"r²SCAN": 2.68, "PBEsol": 2.85, "RPBE": 2.56, "optB86b-vdW": 2.67}}, "directions": "That barrier is for travel in all three dimensions.", "agreement": "r²SCAN, PBEsol, RPBE and optB86b-vdW put the migration barrier from 2.56 to 2.85 eV, a spread of 11% of r²SCAN's value."}, "rates": {"about": "Each is log₁₀ of a rate in s⁻¹, as ν exp(−E/kT) with that functional's energy. ν is 4.9 THz, the frequency in a sine-shaped well of the limiting hop's r²SCAN height, length and mass. That leaves out the entropy and the number of equivalent hops, which can add two or more decades, and an error of 0.1 eV is 0.75 decades at 400 °C.", "one pair's passages over the highest saddle": {"100 °C": {"r²SCAN": -23.5, "PBEsol": -25.8, "RPBE": -21.9, "optB86b-vdW": -23.4}, "400 °C": {"r²SCAN": -7.4, "PBEsol": -8.6, "RPBE": -6.5, "optB86b-vdW": -7.3}, "800 °C": {"r²SCAN": 0.1, "PBEsol": -0.7, "RPBE": 0.7, "optB86b-vdW": 0.1}}}, "the lowest form, in r²SCAN": {"form": "The guest is on a site of Al, 0.01 Å from its centre. Empty site: Al (4.2 Å from the guest).", "guest's nearest atoms' distances, Å": {"Ir": [2.59, 2.6, 2.61, 2.61, 2.61, 2.62, 2.62, 2.62], "Al": [2.93, 2.93, 2.95, 2.96, 2.96, 2.97]}, "guest's Bader charge, e": 0.32, "guest's Bader volume, Å³": 9.8, "guest's moment, μB": 0.92, "relaxation volume, Å³": -9.0, "atoms around the guest (x y z from it, Å)": "Ir 1.49 -1.50 1.49; Ir 1.50 1.50 1.50; Ir -1.52 1.50 1.51; Ir 1.51 -1.50 -1.52; Ir -1.52 -1.50 1.51; Ir 1.51 1.50 -1.53; Ir -1.51 1.51 -1.51; Ir -1.51 -1.50 -1.52; Al 0.01 -2.93 0.01; Al 0.01 2.93 0.01; Al 2.95 0.00 0.06; Al 0.06 0.00 2.96; Al -2.96 0.00 -0.01; Al -0.01 0.00 -2.97"}, "the highest saddle, in r²SCAN": {"on a hop in which": "the guest moves 2.93 Å", "guest's nearest atoms' distances, Å": {"Ir": [2.33, 2.34, 2.34, 2.34]}, "guest's Bader charge, e": 0.32, "guest's Bader volume, Å³": 12.1, "guest's moment, μB": 0.94, "relaxation volume, Å³": -0.8, "atoms around the guest (x y z from it, Å)": "Ir 0.00 -1.65 1.65; Ir 0.00 -1.65 -1.66; Ir 0.00 1.65 1.65; Ir 0.00 1.65 -1.66; Al 1.48 2.94 0.00; Al 1.48 -2.94 0.00; Al -1.48 2.94 0.00; Al -1.48 -2.94 0.00; Al 1.48 0.00 2.94; Al -1.48 0.00 2.94; Al 1.48 0.00 -2.95; Al -1.48 0.00 -2.95"}, "path": {"about": "Energies here are r²SCAN's with the quicker settings, over form A, which is the lowest with the final ones. These hops can be repeated without end, and each round advances the guest by 2.12 Å along [1 0 -1] on average.", "forms": {"A": {"energy, eV": 0.0, "form": "The guest is on a site of Al, 0.01 Å from its centre. Empty site: Al (4.2 Å from the guest)."}, "B": {"energy, eV": 0.19, "form": "The guest is on a site of Al, 0.03 Å from its centre. Empty site: Al (3.0 Å from the guest)."}}, "hops": [{"from": "A", "to": "B", "in which": "an atom of Al moves 2.86 Å", "top, eV": 2.41}, {"from": "B", "to": "B", "in which": "the guest moves 2.93 Å", "top, eV": 2.66}, {"from": "B", "to": "A", "in which": "an atom of Al moves 2.86 Å", "top, eV": 2.41}]}, "notes_on_the_results": {"doubts": ["In r²SCAN this ideal crystal would gain by forming vacancies at any chemical potentials, so a real one probably differs from it, and nothing is given for an equilibrium.", "In r²SCAN the guest and a vacancy on the Al sites still repel by 0.24 eV when 5.19 Å apart. If that comes from the cell's size, that site's solution, binding and activation energies are off by up to as much."]}, "run_times": ["r²SCAN relaxation of the perfect supercell, in our DFT code (108 atoms): 48 s on 16 vCPUs (AMD EPYC).", "r²SCAN single points at the full cutoff, on the fine mesh with a search for lower electronic states, and on the coarse mesh, in our DFT code, 7 runs (107 to 108 atoms): 36 to 160 s each on one H100.", "single points in PBEsol, RPBE, optB86b-vdW, in our DFT code, 4 runs (107 to 108 atoms): 11 to 112 s each on one H100.", "relaxations of a reference crystal or molecule in each functional, in our DFT code, 8 runs (1 to 2 atoms): 6 to 21 s each on 8 vCPUs (AMD EPYC).", "a search for forms and paths with the learned potential PET-OMat-S 1.0, which only proposes structures (107 atoms): 823 s on 8 vCPUs (AMD EPYC).", "a stretch of the search for the lowest path, which is many r²SCAN relaxations and elastic bands, in our DFT code (107 atoms): 224 s on one H100.", "a search for single sites' forms with the learned potential PET-OMat-S 1.0, which only proposes structures, 2 runs (107 to 108 atoms): 40 to 178 s each on 4 vCPUs (AMD EPYC, Intel Xeon).", "r²SCAN relaxations of one site, in our DFT code, 2 runs (107 to 108 atoms): 69 to 526 s each on 8 vCPUs (AMD EPYC, AMD EPYC 9755)."]}